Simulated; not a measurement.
{"formula": "Hf6ZrIn", "space_group": "Amm2", "property": "plasma frequency and Fermi velocity", "method": {"name": "r²SCAN", "program": "The DFT code and BoltzTraP2 26.3.1", "known_error": "In our tests on 28 metals, its plasma frequencies missed the measured ones by 13% in the median and were mostly too high, most of all in the magnets Fe and FeSn, at 1.7 and 2.6 times the measured."}, "notes": ["BoltzTraP2 interpolated the bands from 1282 irreducible k-points. The sums over the Fermi surface are at 300 K, without spin–orbit coupling. The plasma frequency is Drude's, unscreened. All electrons are taken to have one mean free path λ, which isn't calculated. Correlations that make electrons heavier are left out."], "values": {"plasma_frequency_eV": 2.8, "rms_fermi_velocity_1e5_m_per_s": 2.96, "resistivity_times_mean_free_path_1e-16_ohm_m2": 20.1, "lowest_plasma_frequency_eV": 2.06, "highest_plasma_frequency_eV": 3.17, "resistivity_times_mean_free_path_along_best_axis_1e-16_ohm_m2": 15.9, "resistivity_times_mean_free_path_along_worst_axis_1e-16_ohm_m2": 34.8}, "structure": {"cell": {"a": 4.306, "b": 9.058, "c": 9.114}, "sites": [["Hf", "2a", 0, 0, 0], ["Hf", "2b", 0.5, 0, 0.2422], ["Hf", "4d", 0, 0.2476, 0.2445], ["Hf", "4e", 0.5, 0.248, 0.9966], ["Zr", "2a", 0, 0, 0.4926], ["In", "2b", 0.5, 0, 0.7459]], "relaxed_in": "r²SCAN", "starting_structure": "a calculated one from the Alexandria database"}, "ground_state": {"method": "r²SCAN", "program": "dft", "energy_above_hull_meV_per_atom": 44, "magnetic_order": "none"}, "notes_on_the_results": {"notes": ["The plasma frequency is 3.17 eV along b, 3.05 along c and 2.06 along a, with a root mean square of 2.80. On their own k-mesh, these sums have 0.76 states per eV and atom at the Fermi level.", "The resistivity times λ is 15.9 × 10⁻¹⁶ Ω m² along b, 17.4 along c and 34.8 along a, with a harmonic mean of 20.1."]}, "run_times": {"this_property": ["r²SCAN single point with band energies (8 atoms, 252 k-points, bands at 81 k-points): 26 s on 4 vCPUs (AMD EPYC).", "r²SCAN single point with band energies, 6 runs (8 atoms, 252 k-points): from 12 s (bands at 186 k-points) to 77 s (bands at 320 k-points) on 16 vCPUs, summing to 4.3 min.", "BoltzTraP2, band interpolation and Boltzmann transport, 4 runs (8 atoms, 9 bands): from 4 s (81 irreducible k-points) to 17 s (1,282 irreducible k-points) on 4 vCPUs (AMD EPYC), summing to 33 s.", "Together these used 72 vCPU-minutes."]}}